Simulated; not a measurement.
{"formula": "YBi(PO4)2", "space_group": "I-4m2", "property": "point defect", "of": {"defect": "F on O's site", "site": ["O", "8i", 0.1696, 0, 0.6606]}, "method": {"name": "HSE06 supercell at one k-point, with the atoms held where r²SCAN left them after a search in PBEsol, and corrected for its size", "program": "VASP 6.6.1, with our DFT code for the band gap and the permittivities, and pydefect 0.10.1 for the correction"}, "notes": ["A charge more negative than −1 would be unusual for this defect, and isn't counted. Its last electrons may be trapped on the host's atoms beside it.", "In such a compound of Bi, HSE06's gap may be too wide as well as too narrow, and the levels' depths err with it.", "The remaining notes are on the crystal's structure and ground state.", "With spin–orbit coupling a gap in r²SCAN is usually too narrow, so it needn't be nearer the real one than the gap without."], "caution": "Some of these results are doubtful; see the notes after them.", "values": {"host_band_gap_eV": 6.24, "stable_charges": [1, -1], "further_charges_may_be_stable": true, "transition_levels": [{"charges": "+1/-1", "above_valence_band_eV": 4.16, "below_conduction_band_eV": 2.08}]}, "structure": {"cell": {"a": 7.015, "c": 6.11}, "sites": [["Y", "2a", 0, 0, 0], ["Bi", "2c", 0, 0.5, 0.25], ["P", "2b", 0, 0, 0.5], ["P", "2d", 0, 0.5, 0.75], ["O", "8i", 0.1696, 0, 0.6606], ["O", "8i", 0.3247, 0, 0.0966]], "relaxed_in": "r²SCAN", "starting_structure": "a calculated one, made by putting other elements into a structure from the Materials Project or the Crystallography Open Database and relaxing it with the learned potential PET-OMat"}, "ground_state": {"method": "r²SCAN", "program": "our DFT code", "energy_above_hull_meV_per_atom": 22, "magnetic_order": "none"}, "notes_on_the_results": {"notes": ["Charges from +1 to −3 were calculated, in a supercell of 72 atoms whose images lie 9.9 Å apart. There, at one mean-value k-point, away from Γ, VASP relaxed 20 defect structures with PBEsol, and then, with r²SCAN, the best at each charge that the defect held. A relaxation stops, often at its first step in the second functional, once it is predicted to gain under 4 meV more in the first or 8 meV in the second, and that gain is counted. One that runs out of steps may have up to 50 meV left. The size correction (after Kumagai and Oba) uses a static permittivity of 13.4 to 16.6 by axis. Of two sites it is on the one that is lowest at a charge of +1, by 0.04 eV in PBEsol. Its other charges were started only there, and on another site its levels may differ.", "VASP then ran HSE06 on five of the defect's structures and on the perfect cell, with the atoms held. Those are the states that were stable in r²SCAN or might become so, and the hybrid hasn't tested any other charge. The valence-band top is the perfect cell's highest level, moved by r²SCAN's step from its k-point to the true top, and the gap of 6.2 eV is HSE06's by our DFT code. These values leave out spin–orbit coupling, which narrows the ground state's gap by 1.26 eV.", "The study in r²SCAN has these doubts. At a charge of −3, but for the move of the conduction-band bottom to HSE06's, electrons are bound hardly more deeply than in the perfect crystal, if at all, and may lie on the host. So that charge isn't counted. Whether a charge more negative than −1 is stable isn't known, since that turns on an energy that this method can't give. The hybrid ran only on its structures, so a level beside a charge of −3 isn't settled here either.", "As the Fermi level rises through the gap, the defect's charge seems to go from +1 to −1, then −3. (+1/−1) lies 4.16 eV above the valence-band top and 2.08 eV below the conduction-band bottom. It takes more than one electron at once (negative U), and there the charge 0 lies 0.67 eV higher. (−1/−3) isn't settled, and came out 5.26 eV above the valence-band top and 0.98 eV below the conduction-band bottom. It takes more than one electron at once (negative U), and there the charge −2 lies 0.16 eV higher.", "Counting from the valence-band top, the study from r²SCAN's energies, in the same gap, has (+1/−1) at 4.05 eV; (−1/−3) at 5.29 eV. Not all of that study's levels are settled.", "At a charge of +1, it has 1 P at 1.62 Å, where O had 1 P at 1.54 Å. At a charge of −1, it has 1 Y at 2.18 Å, 1 Bi at 2.22 Å, 3 O at 2.40 to 2.61 Å and 1 P at 2.57 Å, where O had 1 P at 1.54 Å and 1 Bi at 2.38 Å, and lies 1.3 Å off the site. At a charge of −3, it has 1 Y at 2.22 Å, 1 Bi at 2.22 Å and 4 O at 2.34 to 2.68 Å, where O had 1 P at 1.54 Å, 1 Bi at 2.38 Å and 1 O at 2.59 Å (of which 1 P is now 2.75 Å away), and lies 2.2 Å off the site, and one Bi atom has moved 1.3 Å towards the defect's site.", "At a charge of −3 it has moved so far that it is really an interstitial beside a vacancy. Only the nearest neighbours are listed, so longer bonds may be left out.", "The remaining notes are on the crystal's structure and ground state.", "Without spin–orbit coupling, a wide gap in r²SCAN of an oxide of Bi is typically within about 10% of the measured edge of absorption."], "on_the_method": {"known_error": "Twenty donors' levels were 0.13 eV from measured ones on average, but the eight deeper than 0.1 eV were 0.3 off and the worst 1.2."}}, "run_times": {"this_property": ["Our DFT code, r²SCAN single point (12 atoms, 4×4×4 k-mesh): 8 s on 4 vCPUs (AMD EPYC).", "Our DFT code, HSE06 single point with band energies (12 atoms, 32 k-points, bands at 2 k-points): 12 s on 16 vCPUs (AMD EPYC).", "Our DFT code, r²SCAN single point with band energies (12 atoms, 5×5×5 k-mesh, bands at 4 k-points): 9 s on 4 vCPUs (Intel Xeon).", "Our DFT code, r²SCAN DFPT Γ-point phonons, permittivity and Born charges with their ground state (12 atoms, 4×4×4 k-mesh, further k-points of its own for the field's response): 21 s on 16 vCPUs (AMD EPYC).", "pydefect, finite-size charge corrections, 25 runs: 1 to 3 s each on 4 vCPUs (AMD EPYC), summing to 49 s.", "Its runs, timed or not, include those on the perfect crystal, and the semilocal search for the defect's structures."]}}